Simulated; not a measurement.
{"molecule": "AlHMeCl", "what": "The cross section and rate for the ionisation of chlorohydrido(methyl)aluminium by electrons, with its polarisability, in the gas", "formula": "CH4AlCl", "ligands": {"Me": "methyl"}, "about": "Each species is calculated as one molecule in vacuum, in its lowest form found. Molecules are chosen to fill series, and some have never been made.", "series": ["The ions of MHMeCl, in the gas"], "method": {"structure": "The lowest form found of the neutral, a singlet, from starts that the learned potential OrbMol-v2 proposed. It was relaxed in ωB97X-D3(BJ), in PySCF.", "cross_section": "The binary-encounter-Bethe (BEB) model of Kim and Rudd (Phys. Rev. A 50, 3954), a formula with no fitted constant, on the binding and kinetic energies of Hartree–Fock orbitals from PySCF 2.15.1. Those are in def2-TZVP. The level with the largest share (97%) of the orbital that ωB97X-D3(BJ)'s ion lacks is moved to ωB97M-V's vertical ionisation energy, as is any that lies above that, and the others keep Hartree–Fock's energies, which are often too deep. The rates depend strongly on those levels, so they're rougher than the peak. It's the total over all the ions that a collision gives, but leaves out excitation followed by autoionisation. Orbitals of like energies are listed together. Atoms beyond Ne have that basis uncontracted, and SBKJC core potentials, after Huo and Kim (Chem. Phys. Lett. 319, 576). Ionisation from those cores is left out.", "on_G₀W₀'s_levels": "The same sum, on ωB97X-D3(BJ)'s orbitals in that basis, with their binding energies from PySCF's G₀W₀ (density-fitted, by analytic continuation), and with no level moved. Each estimates a band of the photoelectron spectrum, without spin–orbit coupling, though beyond about 20 eV a real band often breaks up into satellites. Levels that DFT puts deeper than 40 eV only keep DFT's energies, and are marked so. A level's make-up is Löwdin's, in the free atoms' orbitals.", "dipole_and_polarisability": "ωB97M-V without its VV10 term, in PySCF, with all electrons in x2c-TZVPPall and diffuse functions. The polarisability is the electronic part alone, from the dipole in small static fields."}, "checks_against_measurements": ["On 13 measured peak cross sections of main-group molecules (etchants, CO2 and halides of Si, Ga, Ge and Sn), BEB on Hartree–Fock's levels is off by a mean of 1.54 Å² (20.6%), and it misses the limits that were set beforehand (20% in values, 50% in their differences, and 85% of those with the right sign). Its mean signed error is -9.8%, and its largest is 3.71 Å². Its differences between related molecules are 38% off, and 10 of the 11 that are clearly not zero have the right sign. On those 13, BEB on G₀W₀'s levels is off by 22.7%, and misses the limits too. On 7 more (alcohols, oxides of nitrogen and C2H2), which are too few to judge, the two are off by 12.5% and 20.6%, or 16.1% and 19.5% with a rough value for SiMe4.", "The rates, and the cross sections away from the peak, aren't checked.", "On 240 measured photoelectron bands up to 20 eV, of 50 small closed-shell molecules with no metal (matched in order), G₀W₀ is off by a mean of 0.24 eV (1.6%) and at most 1.0 eV, which passes the limit of 3% that was set beforehand. On 58 measured first bands of closed shells, many with heavy atoms, G₀W₀ is off by a mean of 0.15 eV (1.3%) and at most 0.5 eV, which passes the limit of 3% that was set beforehand. Radicals' aren't checked.", "On 16 measured polarisabilities (of hydrides, halides, three metallocenes and OsO4), ωB97M-V is off by a mean of 0.31 Å³ (3.6%), which passes the limit of 6% that was set beforehand, as do its trends. It had no case like this one, so this counts as unchecked."], "vertical_ionisation_energy_eV": {"ωB97M-V": 10.61, "PBE0-D3(BJ)": 10.32, "r²SCAN-D4": 10.14, "B2GP-PLYP-D3(BJ)": 10.61, "CCSD(T)": 10.76}, "Hartree–Fock_orbitals_[binding_eV,kinetic_eV,electrons]": [[11.3, 23.2, 2, "moved to the ionisation energy"], [12.7, 22.1, 4], [13.0, 18.9, 2], [15.1, 24.6, 4], [15.6, 16.1, 2], [25.4, 32.0, 2], [29.1, 14.2, 2], [304.9, 435.9, 2]], "BEB_cross_section_Å²": {"12 eV": 0.192, "15 eV": 1.2, "20 eV": 3.71, "30 eV": 6.85, "50 eV": 9.14, "70 eV": 9.43, "100 eV": 8.93, "200 eV": 6.8, "500 eV": 3.85, "1000 eV": 2.3}, "its_peak": {"eV": 66, "Å²": 9.44}, "BEB_rate_coefficient_for_Maxwellian_electrons_m³_per_s": {"kT = 2 eV": {"value": 1.8e-16, "with_the_methods'_highest_and_lowest_ionisation_energies": [1.7e-16, 2.1e-16]}, "kT = 3 eV": {"value": 1.7e-15, "with_the_methods'_highest_and_lowest_ionisation_energies": [1.7e-15, 1.9e-15]}, "kT = 5 eV": {"value": 1.2e-14, "with_the_methods'_highest_and_lowest_ionisation_energies": [1.2e-14, 1.3e-14]}, "kT = 10 eV": {"value": 6.7e-14, "with_the_methods'_highest_and_lowest_ionisation_energies": [6.7e-14, 7e-14]}}, "on_G₀W₀'s_levels": {"G₀W₀_levels_[binding_eV,kinetic_eV,electrons,make-up]": [[10.9, 23.8, 2, "37% C 2p, 27% Cl 3p"], [12.2, 22.2, 4, "80% Cl 3p"], [12.5, 19.4, 2, "49% Cl 3p, 28% H 1s"], [14.4, 24.9, 4, "58% C 2p, 36% H 1s"], [14.9, 15.7, 2, "40% Cl 3p, 25% Al 3s"], [22.5, 32.8, 2, "51% C 2s, 38% H 1s"], [24.8, 14.3, 2, "85% Cl 3s"], [279.0, 435.5, 2, "99% C 1s", "DFT's"]], "BEB_cross_section_Å²": {"12 eV": 0.138, "15 eV": 1.41, "20 eV": 4.1, "30 eV": 7.48, "50 eV": 9.83, "70 eV": 10.1, "100 eV": 9.51, "200 eV": 7.19, "500 eV": 4.06, "1000 eV": 2.42}, "its_peak": {"eV": 65, "Å²": 10.1}, "BEB_rate_coefficient_for_Maxwellian_electrons_m³_per_s": {"kT = 2 eV": 1.9e-16, "kT = 3 eV": 1.9e-15, "kT = 5 eV": 1.4e-14, "kT = 10 eV": 7.4e-14}, "agreement": "Its first level, at 10.91 eV, is 3% above ωB97M-V's vertical ionisation energy. Its peak is 7% above that on Hartree–Fock's levels, and its rate at kT = 3 eV is 11% above theirs."}, "in_ωB97M-V": {"dipole_moment_D": 1.83, "mean_polarisability_Å³": 8.02}, "atoms_in_ωB97X-D3(BJ)_Å": "Al 0.000 0.000 0.000; H 0.496 -0.687 -1.328; C 0.441 1.799 0.568; H -0.414 2.290 1.041; H 0.790 2.423 -0.258; H 1.241 1.767 1.317; Cl -1.211 -1.162 1.268", "run_times": ["ωB97X-D3(BJ) relaxations of a neutral species, with its vibrations, and its single points in four functionals and with spin–orbit coupling, and its ions at that structure, its Hartree–Fock orbitals and its dipole in small fields, in PySCF (7 atoms): 132 s on 4 vCPUs (AMD EPYC).", "ωB97X-D3(BJ) single points of a neutral and its cation, with the neutral's Hartree–Fock orbitals and G0W0 levels, in PySCF (7 atoms): 39 s on 4 vCPUs (Intel Xeon)."]}